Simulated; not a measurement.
{"formula": "Cs2Ce2PaSe6", "space_group": "C2/m", "property": "effective masses", "method": {"name": "r²SCAN+rVV10 without spin–orbit coupling or phonons, as the bare bands' conductivity masses, averaged over each edge's carriers at 300 K", "program": "The DFT code and BoltzTraP2 26.3.1"}, "notes": ["A carrier's mass is the harmonic mean over directions.", "The distance to the next band is the least at one k-point, among the states within 0.1 eV of the edge.", "A density-of-states mass is that of one band with both spins which would hold as many carriers.", "The moments are held in their order, which a real crystal may have lost at 300 K. Another order, even of nearly the same energy, can halve or double a heavy mass.", "Values are capped at 50 mₑ. A heavier mass is only rough, and the interpolation's noise can make it far too light.", "In reality an actinide's 5f bands are much changed by spin–orbit coupling and by correlation, which are left out, so the figures for any edge that is made of them are only a rough guide.", "Coordinates of k are in the reciprocal axes of the conventional cell.", "The remaining notes are on the crystal's structure and ground state.", "Few compounds of Pa have been made, so a missing competing phase is likelier than usual.", "r²SCAN leaves the 4f electron of trivalent Ce at the Fermi level, which can make an insulator a metal. A partly filled 4f shell has several states in r²SCAN, and a calculation can end in one that is up to 0.1 eV per atom above the lowest.", "A partly filled 5f shell has several states in r²SCAN, and a calculation can end in one that is up to 0.1 eV per atom above the lowest, with another gap and another ranking of the magnetic orders.", "r²SCAN puts the filled 5f levels of protactinium too high and the empty ones too low, so the real gap may be much wider than r²SCAN's.", "With spin–orbit coupling a gap in r²SCAN+rVV10 is usually too narrow, so it needn't be nearer the real one than the gap without.", "r²SCAN+rVV10 can choose the wrong magnetic order, or give one to a crystal that really has none."], "caution": "Some of these results are doubtful; see the notes after them.", "structure": {"cell": {"a": 7.498, "b": 12.931, "c": 8.81, "beta": 106.78}, "sites": [["Cs", "4g", 0, 0.17, 0], ["Ce", "4h", 0, 0.3338, 0.5], ["Pa", "2c", 0, 0, 0.5], ["Se", "4i", 0.2573, 0, 0.3134], ["Se", "8j", 0.2242, 0.1613, 0.6865]], "relaxed_in": "r²SCAN+rVV10", "starting_structure": "a calculated one from the Alexandria database"}, "values": {"electron_mass_mₑ": 31, "electron_masses_by_direction_mₑ": {"along a": 20, "along b": 22, "normal to the ab plane": "over 50"}, "electron_density_of_states_mass_mₑ": 16, "effective_density_of_conduction_states_at_300_K_per_cm3": 1.6e+21, "conduction_bottom_at": "zone-boundary point k = (0, 0, 0.5)", "distance_to_the_next_conduction_band_of_its_spin_eV": 0.0, "distance_to_the_conduction_bottom_of_the_other_spin_eV": 0.15, "hole_mass_mₑ": "over 50", "hole_masses_by_direction_mₑ": {"along a": "over 50", "along b": "over 50", "normal to the ab plane": "over 50"}, "hole_density_of_states_mass_mₑ": 14, "effective_density_of_valence_states_at_300_K_per_cm3": 1.3e+21, "valence_top_at": "Γ", "distance_to_the_next_valence_band_of_its_spin_eV": 1.8, "distance_to_the_valence_top_of_the_other_spin_eV": 0.21}, "ground_state": {"method": "r²SCAN+rVV10", "program": "dft", "energy_above_hull_meV_per_atom": 15, "magnetic_order": "ferrimagnetic", "kind_of_order_is_decided_in_this_method": false}, "notes_on_the_results": {"notes": ["Electrons, whose edge lies at the zone-boundary point k = (0, 0, 0.5): 20.5 mₑ along a, 21.7 along b and 940 normal to the ab plane, with a harmonic mean of 31.3. Their density-of-states mass, that of one band with both spins which would hold as many carriers as all their valleys do, is 16.0 mₑ. Two bands of one spin meet at the edge, to within 5 meV. The other spin's edge lies about 0.15 eV higher.", "Holes, whose edge lies at Γ: 97 mₑ along a, 160 along b and 2200 normal to the ab plane, with a harmonic mean of 180. Their density-of-states mass, that of one band with both spins which would hold as many carriers as all their valleys do, is 13.6 mₑ. At the edge's own wavevector, the next band of its spin lies 1.96 eV lower. Among the states within 0.1 eV of the edge, that vertical distance falls to about 1.80 eV. The other spin's edge lies about 0.21 eV lower.", "HSE06 puts the conduction bottom at zone-boundary point k = (0, 1, 0), so the electrons' masses may differ from these.", "HSE06 puts the valence top at zone-boundary point k = (0, 1, 0), so the holes' masses may differ from these.", "The gap of these bands, 0.75 eV, is well under HSE06's, 2.13, so their edges may be other states than the real ones, or have other shapes.", "The conduction band may be cerium's 4f, which r²SCAN misplaces.", "The remaining notes are on the crystal's structure and ground state.", "The ground state's moments on protactinium are the spins alone, without the orbital moments that spin–orbit coupling brings. The real moments on protactinium, and their order, may be quite different, or they may vanish.", "The magnetic order is undecided, since the lowest states are too close to rank with confidence."], "on_the_method": {"known_error": "We have no test on magnets or on bands as narrow as its electrons' and holes', whose masses depend strongly on the functional, and whose real carriers often hop as small polarons."}}, "run_times": {"this_property": ["r²SCAN+rVV10 single point with band energies, 5 runs (11 atoms, 100 k-points, spin-polarised): from 1.9 min (bands at 178 k-points) to 3.3 min (bands at 320 k-points) on 16 vCPUs (Intel Xeon), summing to 14 min.", "BoltzTraP2, band interpolation and Boltzmann transport (11 atoms, 17 bands, 217 irreducible k-points): 7 s on 4 vCPUs (AMD EPYC).", "Together these used 3.7 vCPU-hours."]}}